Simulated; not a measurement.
{"material": "amorphous La₀.₇Si₀.₃O₁.₆₅ on Si", "family": "amorphous insulators on silicon, germanium and other cubic channels", "design": {"channel": "Si", "host": "La", "guest": "Si", "share": 0.3, "nitrogen": 0}, "what": "one periodic stack of amorphous La₀.₇Si₀.₃O₁.₆₅ and Si(001), with two interfaces", "formula": "La28O82Si100", "method": "A stack is periodic, with two abrupt interfaces on Si(001), and has no native oxide, interlayer, hydrogen or fixed charge. The insulator has just enough extra anions to take the electrons of the faces' cut bonds. The insulator was melted and quenched between the faces by the learned potential PET-MAD, with every mass set to 25 u, under restraints that keep the channel whole, its back bonds free of anions, the anions apart and the film unpolarised. Then r²SCAN relaxed it for up to about eight steps at one k-point, with the channel's inner planes held, and lined up the two sides by the potentials at their atoms. The insulator's edges are medians over 6 cells of the glass alone, which PET-MAD quenched and r²SCAN relaxed. They are from PBE0 with 1/ε∞ of exact exchange, in one snapshot of PET-MAD's zero-point and 300 K vibrations. The channel's edges are HSE06's at r²SCAN's lattice, with the valence edge raised as spin–orbit coupling raises r²SCAN's. The code is our DFT code, but for the channel's lattice and spin–orbit shift and the glass's ε∞, which are VASP's.", "check_against_measurements": {"summary": "This method failed its check, against internal photoemission from one group on 12 channels and photoemission from seven groups on silicon. Between channels, a change in the insulator's conduction edge over the channel's valence edge was 0.68 eV off (root mean square), where 0.5 was allowed and predicting no change gives 0.70. A change of insulator was 0.69 eV off for electrons, against 0.64, and 0.87 for holes, against 0.92. Without silica, both were about twice as far off as predicting no change. Against internal photoemission, the conduction edges of insulators other than silica lay 0.5 eV too low on silicon, on average, and 0.5 eV too high on germanium. Barriers for holes were 0.7 eV too high on average, and Al₂O₃'s and HfO₂'s on silicon 0.9 to 2.3 eV too high. Nine of the alloy channels weren't compared, SiGe among them. The channel's gap, which the barrier for electrons subtracts, is unchecked, as are the density, the permittivity and the bonds.", "properties": {}}, "caveats": ["The potential feels no long-range field, and it sets where the ions near the interface end up, and so the interface's dipole. Melting eight pairs again in r²SCAN moved their mean barriers by up to 0.7 eV, and the standard errors leave that out.", "A stack has a gap if r²SCAN gives it over 0.3 eV at its one k-point. The others are averaged in, and the mean is unsound if they are the majority.", "By our own rule, a cell is partly crystallised if its cations' strongest Bragg peak is over half a perfect crystal's. Glassy ones have 0.15 to 0.4 of it, and some lie between.", "The hybrid's gaps of these glasses can miss those of real films by about 2 eV either way. Silica's is 9.9 eV against a measured 8.9 (Afanas'ev and Stesmans, 2000)."], "against_photoemission": "This very pair wasn't compared. In the check's AlLaO₃ on Si, the insulator's conduction edge over the channel's valence edge is within 0.1 eV of one group's measured value, and the barrier for holes is 0.36 eV above what follows from that group's gap of the insulator. In the check's LaLuO₃ on Si, the insulator's conduction edge over the channel's valence edge is 0.12 eV below one group's measured value, and the barrier for holes is 0.21 eV above what follows from that group's gap of the insulator. In the check's LaScO₃ on Si, the insulator's conduction edge over the channel's valence edge is 0.18 eV below one group's measured value, and the barrier for holes is within 0.1 eV of what follows from that group's gap of the insulator. This design may miss by another amount.", "this_stack": {"electron_barrier_ev": 2.115, "hole_barrier_ev": 2.811, "r2scan_gap_at_one_k_point_ev": 1.225}, "mean_of_all_stacks": {"electron_barrier_ev": 2.28, "hole_barrier_ev": 2.641, "percent_with_a_gap": 90.0}, "partly_crystallised": false, "strongest_bragg_peak_of_the_cations": 0.241, "mean_atom_of_the_channel_faces": {"bonds_to_insulator_anions": 2.0, "bonds_to_insulator_cations": 0.0, "bonds_along_the_face": 0.0, "share_with_under_four_bonds": 0.0}, "largest_force_left_ev_angstrom": 0.345, "quench_ps": 13.8, "structure_from_learned_potential": {"lattice_angstrom": [[10.88, 0.0, 0.0], [0.0, 10.88, 0.0], [0.0, 0.0, 31.402]], "sites_fractional": [["Si", 0.0239, 0.0228, 0.436], ["Si", 0.2415, 0.2192, 0.4328], ["Si", 0.9832, 0.4691, 0.4352], ["Si", 0.2676, 0.7699, 0.4213], ["Si", 0.4758, 0.9751, 0.4341], ["Si", 0.7725, 0.266, 0.434], ["Si", 0.5037, 0.5248, 0.4328], ["Si", 0.7291, 0.7166, 0.4346], ["Si", 0.1307, 0.3689, 0.3922], ["Si", 0.3768, 0.1162, 0.3885], ["Si", 0.1174, 0.8821, 0.3877], ["Si", 0.3798, 0.6264, 0.3831], ["Si", 0.6212, 0.3744, 0.3944], ["Si", 0.8796, 0.126, 0.3904], ["Si", 0.6302, 0.8728, 0.3926], ["Si", 0.8743, 0.6144, 0.3918], ["Si", 0.0032, 0.2505, 0.3467], ["Si", 0.2484, 0.9995, 0.3447], ["Si", 0.9948, 0.7468, 0.3475], ["Si", 0.2478, 0.4967, 0.3462], ["Si", 0.5009, 0.2504, 0.3482], ["Si", 0.752, 0.0, 0.3479], ["Si", 0.5065, 0.756, 0.3448], ["Si", 0.7459, 0.4951, 0.3475], ["Si", 0.125, 0.125, 0.3032], ["Si", 0.375, 0.375, 0.3032], ["Si", 0.125, 0.625, 0.3032], ["Si", 0.375, 0.875, 0.3032], ["Si", 0.625, 0.125, 0.3032], ["Si", 0.875, 0.375, 0.3032], ["Si", 0.625, 0.625, 0.3032], ["Si", 0.875, 0.875, 0.3032], ["Si", 0.0, 0.0, 0.2598], ["Si", 0.25, 0.25, 0.2598], ["Si", 0.0, 0.5, 0.2598], ["Si", 0.25, 0.75, 0.2598], ["Si", 0.5, 0.0, 0.2598], ["Si", 0.75, 0.25, 0.2598], ["Si", 0.5, 0.5, 0.2598], ["Si", 0.75, 0.75, 0.2598], ["Si", 0.125, 0.375, 0.2165], ["Si", 0.375, 0.125, 0.2165], ["Si", 0.125, 0.875, 0.2165], ["Si", 0.375, 0.625, 0.2165], ["Si", 0.625, 0.375, 0.2165], ["Si", 0.875, 0.125, 0.2165], ["Si", 0.625, 0.875, 0.2165], ["Si", 0.875, 0.625, 0.2165], ["Si", 0.0, 0.25, 0.1732], ["Si", 0.25, 0.0, 0.1732], ["Si", 0.0, 0.75, 0.1732], ["Si", 0.25, 0.5, 0.1732], ["Si", 0.5, 0.25, 0.1732], ["Si", 0.75, 0.0, 0.1732], ["Si", 0.5, 0.75, 0.1732], ["Si", 0.75, 0.5, 0.1732], ["Si", 0.125, 0.125, 0.1299], ["Si", 0.375, 0.375, 0.1299], ["Si", 0.125, 0.625, 0.1299], ["Si", 0.375, 0.875, 0.1299], ["Si", 0.625, 0.125, 0.1299], ["Si", 0.875, 0.375, 0.1299], ["Si", 0.625, 0.625, 0.1299], ["Si", 0.875, 0.875, 0.1299], ["Si", 0.002, 0.9991, 0.0856], ["Si", 0.2497, 0.2489, 0.0845], ["Si", 0.9992, 0.5003, 0.0869], ["Si", 0.2505, 0.7507, 0.0873], ["Si", 0.5032, 0.9973, 0.0852], ["Si", 0.7532, 0.2454, 0.0877], ["Si", 0.5015, 0.4977, 0.0868], ["Si", 0.7518, 0.7481, 0.0843], ["Si", 0.1171, 0.3734, 0.0423], ["Si", 0.3807, 0.1246, 0.0412], ["Si", 0.1281, 0.8741, 0.0425], ["Si", 0.3748, 0.6234, 0.0449], ["Si", 0.6292, 0.3701, 0.0457], ["Si", 0.8788, 0.1258, 0.0423], ["Si", 0.6261, 0.8696, 0.039], ["Si", 0.8796, 0.6231, 0.0411], ["Si", 0.9699, 0.2759, 0.9962], ["Si", 0.2735, 0.9806, 0.9998], ["Si", 0.0288, 0.7269, 0.9984], ["Si", 0.2319, 0.5153, 0.0034], ["Si", 0.5315, 0.2283, 0.9999], ["Si", 0.7403, 0.017, 0.999], ["Si", 0.4725, 0.7614, 0.9986], ["Si", 0.7611, 0.4812, 0.0017], ["O", 0.1646, 0.8705, 0.743], ["O", 0.4622, 0.9548, 0.745], ["La", 0.3343, 0.7855, 0.7172], ["La", 0.494, 0.4863, 0.9271], ["O", 0.3087, 0.566, 0.7999], ["O", 0.7881, 0.0532, 0.556], ["O", 0.0005, 0.3188, 0.6857], ["O", 0.9468, 0.2748, 0.8023], ["Si", 0.1692, 0.5188, 0.7949], ["La", 0.1516, 0.4046, 0.9033], ["O", 0.4725, 0.429, 0.6245], ["O", 0.6249, 0.1945, 0.7734], ["O", 0.3649, 0.3553, 0.8787], ["O", 0.5012, 0.5633, 0.556], ["O", 0.9251, 0.9381, 0.795], ["Si", 0.8845, 0.748, 0.6039], ["O", 0.5078, 0.9273, 0.8934], ["O", 0.6085, 0.6303, 0.4494], ["Si", 0.4351, 0.059, 0.6508], ["O", 0.8, 0.7707, 0.476], ["La", 0.363, 0.149, 0.8981], ["O", 0.3444, 0.8004, 0.8226], ["La", 0.5196, 0.3546, 0.8183], ["O", 0.1364, 0.4759, 0.7464], ["O", 0.1478, 0.17, 0.7791], ["O", 0.7685, 0.2269, 0.6723], ["Si", 0.5398, 0.4365, 0.5778], ["O", 0.1535, 0.3878, 0.8224], ["O", 0.7051, 0.852, 0.833], ["O", 0.041, 0.5172, 0.4804], ["O", 0.894, 0.8867, 0.8787], ["O", 0.373, 0.1767, 0.6727], ["O", 0.1301, 0.618, 0.9865], ["La", 0.2319, 0.4368, 0.5144], ["O", 0.2599, 0.4604, 0.6654], ["Si", 0.3958, 0.5192, 0.6582], ["O", 0.0609, 0.6117, 0.8088], ["La", 0.8231, 0.1306, 0.7636], ["La", 0.4084, 0.7078, 0.5103], ["O", 0.2941, 0.4509, 0.9623], ["La", 0.2338, 0.279, 0.7199], ["O", 0.3757, 0.8619, 0.4422], ["La", 0.699, 0.1826, 0.6001], ["O", 0.131, 0.1234, 0.4493], ["O", 0.7819, 0.0766, 0.8428], ["O", 0.7141, 0.9475, 0.7387], ["La", 0.8963, 0.4729, 0.7744], ["O", 0.1441, 0.8816, 0.8802], ["La", 0.0542, 0.539, 0.6758], ["O", 0.5041, 0.2724, 0.9513], ["O", 0.9906, 0.7892, 0.5714], ["O", 0.8559, 0.8341, 0.643], ["La", 0.5381, 0.9969, 0.8174], ["O", 0.4188, 0.8307, 0.566], ["O", 0.471, 0.625, 0.8607], ["La", 0.5544, 0.7908, 0.6183], ["La", 0.6781, 0.8074, 0.9098], ["La", 0.0283, 0.7302, 0.5001], ["O", 0.9495, 0.082, 0.6984], ["La", 0.3294, 0.7903, 0.9008], ["O", 0.7141, 0.4287, 0.7369], ["La", 0.7105, 0.1887, 0.9067], ["O", 0.4112, 0.5045, 0.4726], ["O", 0.8759, 0.3698, 0.4475], ["O", 0.4884, 0.0829, 0.6025], ["O", 0.9323, 0.4599, 0.8774], ["O", 0.3137, 0.2611, 0.475], ["La", 0.0241, 0.0024, 0.9265], ["La", 0.6578, 0.6275, 0.7254], ["La", 0.175, 0.9621, 0.8098], ["O", 0.0205, 0.2228, 0.9514], ["O", 0.1917, 0.6077, 0.8939], ["La", 0.5685, 0.2965, 0.7096], ["O", 0.4785, 0.5131, 0.701], ["Si", 0.786, 0.493, 0.8719], ["O", 0.2141, 0.6485, 0.5446], ["O", 0.6736, 0.5416, 0.9671], ["O", 0.5256, 0.3028, 0.5566], ["Si", 0.8294, 0.9344, 0.8353], ["O", 0.6637, 0.6088, 0.6473], ["O", 0.5004, 0.6818, 0.7741], ["O", 0.4051, 0.3185, 0.7582], ["O", 0.7392, 0.4889, 0.8221], ["O", 0.7515, 0.7035, 0.5785], ["O", 0.1847, 0.259, 0.5485], ["O", 0.3837, 0.6634, 0.6425], ["O", 0.3629, 0.928, 0.6527], ["Si", 0.7477, 0.5724, 0.6082], ["O", 0.6867, 0.3956, 0.8928], ["Si", 0.0873, 0.2484, 0.8177], ["O", 0.3439, 0.0626, 0.8347], ["La", 0.3649, 0.1269, 0.5398], ["O", 0.5134, 0.0148, 0.4824], ["O", 0.213, 0.7121, 0.4648], ["La", 0.2206, 0.8043, 0.6012], ["O", 0.9014, 0.6382, 0.7213], ["O", 0.6382, 0.1246, 0.9861], ["O", 0.2302, 0.0302, 0.9533], ["O", 0.8588, 0.3745, 0.9827], ["O", 0.9345, 0.1792, 0.6168], ["La", 0.9677, 0.8526, 0.7115], ["La", 0.7398, 0.9888, 0.4918], ["O", 0.198, 0.9969, 0.5613], ["Si", 0.9191, 0.2019, 0.6685], ["O", 0.7899, 0.9864, 0.9509], ["La", 0.03, 0.1095, 0.5551], ["O", 0.7801, 0.6346, 0.8883], ["O", 0.5541, 0.183, 0.8633], ["O", 0.5725, 0.042, 0.6756], ["O", 0.4964, 0.7078, 0.9507], ["O", 0.5635, 0.8071, 0.6926], ["O", 0.9741, 0.9705, 0.4819], ["O", 0.6975, 0.4457, 0.5867], ["O", 0.1084, 0.1836, 0.8637], ["O", 0.1205, 0.7402, 0.6656], ["La", 0.0054, 0.6914, 0.8786], ["O", 0.733, 0.191, 0.4755], ["Si", 0.4131, 0.6688, 0.8152], ["Si", 0.5838, 0.941, 0.7155], ["O", 0.8977, 0.5913, 0.6172], ["O", 0.3676, 0.8669, 0.9861], ["O", 0.9903, 0.7895, 0.9538]]}, "structure_after_r2scan": {"lattice_angstrom": [[10.88, 0.0, 0.0], [0.0, 10.88, 0.0], [0.0, 0.0, 31.402]], "sites_fractional": [["Si", 0.0208, 0.025, 0.4353], ["Si", 0.2376, 0.2209, 0.4333], ["Si", 0.9765, 0.4714, 0.4346], ["Si", 0.2637, 0.7717, 0.4217], ["Si", 0.4722, 0.9761, 0.4347], ["Si", 0.7698, 0.2668, 0.433], ["Si", 0.5013, 0.5275, 0.4335], ["Si", 0.7251, 0.7188, 0.4347], ["Si", 0.128, 0.3721, 0.3927], ["Si", 0.3746, 0.1185, 0.3893], ["Si", 0.1157, 0.8838, 0.3875], ["Si", 0.3767, 0.6279, 0.3839], ["Si", 0.6179, 0.3761, 0.3949], ["Si", 0.8778, 0.128, 0.3898], ["Si", 0.6268, 0.8744, 0.3927], ["Si", 0.8698, 0.6164, 0.3914], ["Si", 0.0035, 0.2512, 0.3465], ["Si", 0.2488, 0.0002, 0.3448], ["Si", 0.9942, 0.7468, 0.3474], ["Si", 0.2474, 0.4969, 0.3462], ["Si", 0.5002, 0.2505, 0.3481], ["Si", 0.7513, 0.9998, 0.3478], ["Si", 0.5049, 0.755, 0.345], ["Si", 0.744, 0.4944, 0.3473], ["Si", 0.125, 0.125, 0.3032], ["Si", 0.375, 0.375, 0.3032], ["Si", 0.125, 0.625, 0.3032], ["Si", 0.375, 0.875, 0.3032], ["Si", 0.625, 0.125, 0.3032], ["Si", 0.875, 0.375, 0.3032], ["Si", 0.625, 0.625, 0.3032], ["Si", 0.875, 0.875, 0.3032], ["Si", 0.0, 0.0, 0.2598], ["Si", 0.25, 0.25, 0.2598], ["Si", 0.0, 0.5, 0.2598], ["Si", 0.25, 0.75, 0.2598], ["Si", 0.5, 0.0, 0.2598], ["Si", 0.75, 0.25, 0.2598], ["Si", 0.5, 0.5, 0.2598], ["Si", 0.75, 0.75, 0.2598], ["Si", 0.125, 0.375, 0.2165], ["Si", 0.375, 0.125, 0.2165], ["Si", 0.125, 0.875, 0.2165], ["Si", 0.375, 0.625, 0.2165], ["Si", 0.625, 0.375, 0.2165], ["Si", 0.875, 0.125, 0.2165], ["Si", 0.625, 0.875, 0.2165], ["Si", 0.875, 0.625, 0.2165], ["Si", 0.0, 0.25, 0.1732], ["Si", 0.25, 0.0, 0.1732], ["Si", 0.0, 0.75, 0.1732], ["Si", 0.25, 0.5, 0.1732], ["Si", 0.5, 0.25, 0.1732], ["Si", 0.75, 0.0, 0.1732], ["Si", 0.5, 0.75, 0.1732], ["Si", 0.75, 0.5, 0.1732], ["Si", 0.125, 0.125, 0.1299], ["Si", 0.375, 0.375, 0.1299], ["Si", 0.125, 0.625, 0.1299], ["Si", 0.375, 0.875, 0.1299], ["Si", 0.625, 0.125, 0.1299], ["Si", 0.875, 0.375, 0.1299], ["Si", 0.625, 0.625, 0.1299], ["Si", 0.875, 0.875, 0.1299], ["Si", 0.9997, 0.001, 0.0864], ["Si", 0.2487, 0.2507, 0.0854], ["Si", 0.9955, 0.5043, 0.0864], ["Si", 0.2499, 0.7514, 0.0879], ["Si", 0.5024, 0.9986, 0.0859], ["Si", 0.7534, 0.2454, 0.0886], ["Si", 0.5, 0.4998, 0.0878], ["Si", 0.7497, 0.7507, 0.0841], ["Si", 0.1201, 0.3788, 0.0435], ["Si", 0.3779, 0.1251, 0.043], ["Si", 0.1242, 0.8754, 0.0444], ["Si", 0.3763, 0.6264, 0.0456], ["Si", 0.6279, 0.3717, 0.0486], ["Si", 0.879, 0.128, 0.0426], ["Si", 0.6268, 0.8773, 0.0388], ["Si", 0.8732, 0.6268, 0.0395], ["Si", 0.9756, 0.2786, 0.9987], ["Si", 0.2695, 0.9795, 0.0026], ["Si", 0.0233, 0.7363, 0.9986], ["Si", 0.2292, 0.5257, 0.0042], ["Si", 0.5265, 0.2356, 0.0034], ["Si", 0.7358, 0.0312, 0.9979], ["Si", 0.4739, 0.7663, 0.9998], ["Si", 0.7579, 0.4741, 0.0024], ["O", 0.1556, 0.8915, 0.7447], ["O", 0.4347, 0.9639, 0.7479], ["La", 0.3163, 0.7928, 0.7173], ["La", 0.4867, 0.4895, 0.9255], ["O", 0.3013, 0.5585, 0.8019], ["O", 0.7818, 0.0612, 0.5565], ["O", 0.9779, 0.3403, 0.6851], ["O", 0.9183, 0.2926, 0.803], ["Si", 0.1589, 0.5188, 0.7949], ["La", 0.1377, 0.4085, 0.9053], ["O", 0.4661, 0.4391, 0.6288], ["O", 0.5931, 0.2083, 0.7744], ["O", 0.3392, 0.3444, 0.8849], ["O", 0.4967, 0.5751, 0.5601], ["O", 0.9125, 0.9456, 0.7902], ["Si", 0.8754, 0.7618, 0.6038], ["O", 0.4826, 0.9367, 0.8924], ["O", 0.606, 0.6321, 0.4505], ["Si", 0.4172, 0.0682, 0.6497], ["O", 0.7959, 0.7715, 0.4765], ["La", 0.3826, 0.1377, 0.9085], ["O", 0.3189, 0.8032, 0.8235], ["La", 0.4366, 0.3207, 0.8182], ["O", 0.1218, 0.4792, 0.7465], ["O", 0.1194, 0.1813, 0.7783], ["O", 0.7504, 0.2378, 0.6726], ["Si", 0.5327, 0.4472, 0.5816], ["O", 0.1382, 0.389, 0.8236], ["O", 0.6965, 0.8627, 0.8336], ["O", 0.0311, 0.5221, 0.4801], ["O", 0.8891, 0.9081, 0.8756], ["O", 0.3388, 0.1837, 0.6649], ["O", 0.1272, 0.6292, 0.9891], ["La", 0.2216, 0.4424, 0.5122], ["O", 0.2458, 0.4714, 0.6651], ["Si", 0.3814, 0.5315, 0.6594], ["O", 0.0577, 0.6178, 0.809], ["La", 0.7964, 0.1526, 0.7606], ["La", 0.4025, 0.71, 0.5109], ["O", 0.2858, 0.4698, 0.9611], ["La", 0.1963, 0.2747, 0.7129], ["O", 0.3716, 0.8633, 0.4431], ["La", 0.6873, 0.1922, 0.5996], ["O", 0.1276, 0.1249, 0.4497], ["O", 0.7686, 0.0875, 0.8355], ["O", 0.6826, 0.9692, 0.7443], ["La", 0.8874, 0.4932, 0.7718], ["O", 0.1418, 0.8976, 0.8796], ["La", 0.0434, 0.5565, 0.6759], ["O", 0.4789, 0.2872, 0.9582], ["O", 0.9821, 0.7946, 0.5705], ["O", 0.8566, 0.8513, 0.6426], ["La", 0.5338, 0.007, 0.8177], ["O", 0.4074, 0.8394, 0.5652], ["O", 0.4491, 0.6363, 0.8629], ["La", 0.5391, 0.8001, 0.6192], ["La", 0.6692, 0.8325, 0.91], ["La", 0.0199, 0.7365, 0.4991], ["O", 0.9399, 0.1036, 0.698], ["La", 0.3128, 0.7861, 0.9031], ["O", 0.6959, 0.4427, 0.7388], ["La", 0.7414, 0.2323, 0.8936], ["O", 0.411, 0.5057, 0.474], ["O", 0.8729, 0.3695, 0.448], ["O", 0.4846, 0.0825, 0.6029], ["O", 0.9115, 0.4662, 0.8832], ["O", 0.3082, 0.2621, 0.4761], ["La", 0.0201, 0.0158, 0.9253], ["La", 0.6416, 0.6435, 0.729], ["La", 0.1782, 0.9844, 0.8109], ["O", 0.0281, 0.2325, 0.9531], ["O", 0.1698, 0.6167, 0.8953], ["La", 0.5441, 0.3172, 0.71], ["O", 0.4582, 0.5351, 0.7036], ["Si", 0.7774, 0.5285, 0.8716], ["O", 0.2091, 0.651, 0.545], ["O", 0.6656, 0.506, 0.9649], ["O", 0.5176, 0.3129, 0.5607], ["Si", 0.8214, 0.9455, 0.8314], ["O", 0.6547, 0.6239, 0.6504], ["O", 0.4832, 0.6958, 0.7763], ["O", 0.3652, 0.3171, 0.7498], ["O", 0.7767, 0.5771, 0.8227], ["O", 0.7388, 0.7189, 0.5808], ["O", 0.1766, 0.2661, 0.5489], ["O", 0.3706, 0.6733, 0.6417], ["O", 0.3509, 0.934, 0.6522], ["Si", 0.7369, 0.5873, 0.6109], ["O", 0.6659, 0.4279, 0.8778], ["Si", 0.0576, 0.2565, 0.8174], ["O", 0.3481, 0.1135, 0.8334], ["La", 0.3558, 0.1322, 0.5411], ["O", 0.5093, 0.0143, 0.4833], ["O", 0.2076, 0.7137, 0.465], ["La", 0.2114, 0.8106, 0.6006], ["O", 0.8928, 0.6579, 0.7204], ["O", 0.6319, 0.1366, 0.9863], ["O", 0.2237, 0.0298, 0.9564], ["O", 0.8621, 0.3727, 0.9856], ["O", 0.9203, 0.1995, 0.6165], ["La", 0.9621, 0.8696, 0.7133], ["La", 0.7348, 0.9916, 0.4926], ["O", 0.1887, 0.0073, 0.5639], ["Si", 0.9014, 0.2204, 0.6678], ["O", 0.7873, 0.0014, 0.9501], ["La", 0.0216, 0.1207, 0.556], ["O", 0.7715, 0.6541, 0.9], ["O", 0.562, 0.1901, 0.8714], ["O", 0.5445, 0.065, 0.6806], ["O", 0.5033, 0.7139, 0.9521], ["O", 0.549, 0.8249, 0.6941], ["O", 0.9697, 0.9715, 0.481], ["O", 0.6896, 0.4574, 0.5907], ["O", 0.0648, 0.183, 0.8622], ["O", 0.1207, 0.7533, 0.6691], ["La", 0.9936, 0.7057, 0.8759], ["O", 0.7279, 0.1915, 0.4743], ["Si", 0.3946, 0.6749, 0.8165], ["Si", 0.5567, 0.958, 0.7182], ["O", 0.8879, 0.6063, 0.6182], ["O", 0.364, 0.8671, 0.9875], ["O", 0.9904, 0.8015, 0.9538]]}, "definitions": "The barrier for holes is the channel's valence edge less the insulator's, and that for electrons is the insulator's conduction edge less the channel's. By our own rule, the glass's valence edge passes over one filled level for every 20 anions, which in oxides usually puts it 0.2 to 0.7 eV under the highest, and with nitrogen can put it further. Its conduction edge passes over up to as many empty levels that are spread over fewer than ten atoms.", "run_times": ["r²SCAN and HSE06 on the channel's crystal in our DFT code (8 atoms): 26 s on 16 vCPUs (Intel Xeon).", "melt, quench and vibrations of the glass with PET-MAD, 6 runs (98 atoms): 1,743 to 2,119 s each on 4 vCPUs (AMD EPYC).", "r²SCAN relaxation of the glass in our DFT code, 6 runs (98 atoms): 202 to 848 s each on 16 vCPUs (AMD EPYC, Intel Xeon).", "levels of the glass in our DFT code, once with HSE06 and twice with dielectric-dependent PBE0, 6 runs (98 atoms): 207 to 514 s each on 16 vCPUs (AMD EPYC).", "melt and quench of the insulator on the channel with PET-MAD, 10 runs (210 atoms): 507 to 1,157 s each on 16 vCPUs (AMD EPYC, Intel Xeon).", "r²SCAN relaxation of the stack in our DFT code, 10 runs (210 atoms): 143 to 371 s each on 16 vCPUs (AMD EPYC, Intel Xeon)."]}